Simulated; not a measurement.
{"layers_of": "CN", "formula": "CN", "series": "Only the coverage changes.", "face": "CoAl(110)", "about": "Part of a network of reactions for the thermal atomic layer deposition of CoAl on itself. The slab was cut from the crystal at rev-vdW-DF2's lattice (a = 2.839 Å), and is 6.2 Å thick, with its lowest 50% of atoms held and Al and Co outermost. It's the face that NiAl and RhAl have lowest in rev-vdW-DF2, and its surface energy is 5% above that of CoAl's own lowest, (210), at the middle of the film's range of chemical potentials. In rev-vdW-DF2's tests of this slab with Cl, CO and an adatom, a finer k-mesh than the energies' moved an energy of adsorption by up to 0.02 eV (0.8%), a wider cell (where the site was the same) by 0.006 eV (0.3%), and more held layers by 0.04 eV (1.9%), where the percentages are of those energies' mean size. The clean slab has no moment in rev-vdW-DF2, but r²SCAN+rVV10 has a magnetic state that is 41 meV an atom lower, which isn't used.", "method": "Plane-wave PAW DFT in our DFT code. rev-vdW-DF2 made the structures and vibrations, from starts that learned potentials proposed, and r²SCAN+rVV10, optB88-vdW and RPBE are single points on those structures. optB88-vdW is close kin to rev-vdW-DF2, so their agreement shows little. RPBE has no dispersion, so it binds large fragments too weakly, to the slab and to each other. A star marks what is adsorbed. Energies are electronic, with no zero-point energy unless they say so. PET-MAD ran with D3 dispersion. The slab is Al32Co32, with its lowest 32 atoms held, in a cell of 0.91 nm² by 22.5 Å, with a dipole correction. Its k-mesh is 2×2 shifted for structures and 3×3 shifted for energies, which are extrapolated from a Gaussian smearing of 0.2 eV. Each energy had a search for lower electronic states. rev-vdW-DF2's also tested for a magnet, and the other methods have spin only where it found one. Each layer is the lowest that was found with every copy whole and touching the slab, and with no atom of the slab over about 1.8 Å from its site. It has to repeat with the cell, so an order that doesn't fit is missed. Copies may not come within bonding distance, of about 1.25 single bonds, except by metal, Si or B atoms, or as bare P. Nothing here tests a layer against breaking up, or against a compound of the film.", "known_errors": ["Against 9 binding energies of H, O and small molecules on Ru, Rh and Ir, derived from measurements, the mean absolute error was 0.33 eV (29% of the mean size) in rev-vdW-DF2, 0.49 (43%) in r²SCAN+rVV10, 0.33 (29%) in optB88-vdW and 0.29 (25%) in RPBE. In rev-vdW-DF2, all of them were too strong. RPBE's error is mostly that of NH₃ and two alkanes, which it binds too weakly or not at all. In rev-vdW-DF2, 7 differences between them of over 0.2 eV (0.61 on average) were 25% off, and 100% had the right sign. So rev-vdW-DF2 missed our pass mark (0.2 eV and 25%, with differences under 50% off and 85% right in sign). Trends between faces are barely tested. No measured case had a halogen, a precursor or a large ligand, or was on Mo or a compound.", "Against the 7 densest layers seen in vacuum on Ru and Rh, the mean absolute error was 0.10 of a layer (17% of the mean size) in rev-vdW-DF2, 0.14 (23%) in r²SCAN+rVV10, 0.10 (17%) in optB88-vdW and 0.08 (14%) in RPBE. Ours end where one more molecule binds by under 30 kT, partly at assumed temperatures, and Cl's and Br's were 56% and 31% too dense in rev-vdW-DF2, though slow sticking may limit the measured ones. Against 2 measured falls of binding with coverage on Ru, the mean absolute error was 0.18 eV (41% of the mean size) in rev-vdW-DF2, 0.15 (34%) in r²SCAN+rVV10, 0.18 (40%) in optB88-vdW and 0.07 (16%) in RPBE. So rev-vdW-DF2 met our pass mark (20% in the layers, and 0.2 eV and 50% in the falls). No measured case was of a large ligand, or on Mo or a compound.", "For 42 random fragments and faces, a search twice as long from another seed differed by 0.010 eV a copy on average over 216 counts (4% of their mean change with coverage), and 0.24 at worst, where no atom of the slab had moved by over 0.8 Å. Where one had, it was 0.037 eV a copy on average over 69 counts (11% of their mean change with coverage), and 0.23 at worst.", "In 54 random cases with no spin in the narrower cells, VASP's r²SCAN+rVV10 gave the changes in a copy's mean energy with coverage within 0.011 eV of this program's on average (2.4% of their mean size), and 0.05 eV at worst."], "search": "At each count the learned potential PET-MAD began 80 to 96 relaxations, of ordered and random arrangements and of changes to the lowest. Another learned potential also ranked the lowest, with short anneals. DFT relaxed up to 5 of each count, and a lower one may exist.", "reaction": "CH4(g) + NH3(g) → CN* + 3.5 H2(g)", "how_to_read": "A further copy's energy is the mean for those added since the row before. Structures have z from the clean slab's highest atom. Only the last listed copy vibrates, with everything else still, and it needn't be a typical one.", "clean_face_in_rev-vdW-DF2": {"sides_Å": [[9.83, 0.0], [-3.28, 9.27]], "repeats_of_its_smallest_cell": 8, "work_function_eV": 5.0, "highest_atoms_Å": "Al 4.92 6.95 -2.12; Al 0.00 6.95 -2.12; Al 3.28 4.64 -2.12; Al 6.56 2.32 -2.12; Al -1.64 4.64 -2.12; Al 1.64 2.32 -2.12; Al 1.64 9.27 -2.12; Al -3.28 9.27 -2.12; Co 5.74 4.64 -2.14; Co 0.82 4.64 -2.14; Co 4.10 2.32 -2.14; Co 4.10 9.27 -2.14; Co -0.82 2.32 -2.14; Co -0.82 9.27 -2.14; Co 2.46 6.95 -2.14; Co -2.46 6.95 -2.14; Al 6.56 5.80 0.00; Al 1.64 5.79 0.00; Al 4.92 3.48 0.00; Al 8.19 1.16 0.00; Al 0.00 3.48 0.00; Al 3.28 1.16 0.00; Al 3.28 8.11 0.00; Al -1.64 8.11 0.00; Co 4.10 5.80 -0.20; Co -0.82 5.80 -0.20; Co 2.46 3.48 -0.20; Co 5.74 1.16 -0.20; Co 7.37 3.48 -0.20; Co 0.82 1.16 -0.20; Co 0.82 8.11 -0.20; Co 5.73 8.11 -0.20"}, "layers": [{"copies": 1, "per_nm²": 1.1, "each_further_copy_eV": {"rev-vdW-DF2": 1.63, "r²SCAN+rVV10": 1.74, "optB88-vdW": 1.58, "RPBE": 2.22, "range": "0.64 eV, 36% of their mean size (0.16 eV without RPBE)", "signs": "agree"}, "in_rev-vdW-DF2": {"copies_by_their_bonds": {"C to 1 Al and 2 Co; N to 1 Al and 1 Co": 1}, "bonds_to_the_slab_Å": {"C–Al": "2.19", "C–Co": "1.80 to 2.12", "N–Al": "2.18", "N–Co": "2.18"}, "mean_bader_charge_e": -1.13, "work_function_eV": 5.22, "largest_move_of_a_slab_atom_Å": 0.14, "the_last_copy's_wavenumbers_cm-1": "182 207 349 366 502 1670", "structure_Å": "C 4.81 0.35 1.19; N 3.76 -0.07 1.68"}}, {"copies": 2, "per_nm²": 2.2, "each_further_copy_eV": {"rev-vdW-DF2": 1.58, "r²SCAN+rVV10": 1.66, "optB88-vdW": 1.54, "RPBE": 2.19, "range": "0.65 eV, 37% of their mean size (0.12 eV without RPBE)", "signs": "agree"}, "mean_of_all_copies_eV": {"rev-vdW-DF2": 1.61, "r²SCAN+rVV10": 1.7, "optB88-vdW": 1.56, "RPBE": 2.21}, "in_rev-vdW-DF2": {"copies_by_their_bonds": {"C to 1 Al and 2 Co; N to 1 Al and 1 Co": 2}, "bonds_to_the_slab_Å": {"C–Al": "2.18 to 2.19", "C–Co": "1.79 to 2.13", "N–Al": "2.14", "N–Co": "2.20"}, "to_the_nearest_other_copy_Å": "4.02", "mean_bader_charge_e": -1.12, "work_function_eV": 5.41, "largest_move_of_a_slab_atom_Å": 0.18, "the_last_copy's_wavenumbers_cm-1": "192 213 351 376 512 1668", "structure_Å": "C 7.00 2.31 1.17; N 6.99 1.18 1.66; C 1.19 2.32 1.18; N 1.20 3.46 1.66"}}, {"copies": 3, "per_nm²": 3.3, "each_further_copy_eV": {"rev-vdW-DF2": 1.59, "r²SCAN+rVV10": 1.64, "optB88-vdW": 1.55, "RPBE": 2.26, "range": "0.71 eV, 40% of their mean size (0.09 eV without RPBE)", "signs": "agree"}, "mean_of_all_copies_eV": {"rev-vdW-DF2": 1.6, "r²SCAN+rVV10": 1.68, "optB88-vdW": 1.56, "RPBE": 2.22}, "in_rev-vdW-DF2": {"copies_by_their_bonds": {"C to 1 Al and 2 Co; N to 1 Al and 1 Co": 3}, "bonds_to_the_slab_Å": {"C–Al": "2.18 to 2.19", "C–Co": "1.79 to 2.13", "N–Al": "2.09 to 2.13", "N–Co": "2.17 to 2.22"}, "to_the_nearest_other_copy_Å": "3.23 to 3.24", "mean_bader_charge_e": -1.11, "work_function_eV": 5.56, "largest_move_of_a_slab_atom_Å": 0.22, "the_last_copy's_wavenumbers_cm-1": "216 254 366 381 512 1660", "structure_Å": "C 3.15 5.04 1.17; N 2.08 4.66 1.66; C 6.38 9.64 1.18; N 5.30 9.22 1.60; C 2.09 9.23 1.15; N 2.10 8.07 1.59"}}, {"copies": 4, "per_nm²": 4.4, "each_further_copy_eV": {"rev-vdW-DF2": 1.47, "r²SCAN+rVV10": 1.48, "optB88-vdW": 1.43, "RPBE": 2.14, "range": "0.71 eV, 44% of their mean size (0.05 eV without RPBE)", "signs": "agree"}, "mean_of_all_copies_eV": {"rev-vdW-DF2": 1.57, "r²SCAN+rVV10": 1.63, "optB88-vdW": 1.52, "RPBE": 2.2}, "in_rev-vdW-DF2": {"copies_by_their_bonds": {"C to 1 Al and 2 Co; N to 1 Al and 1 Co": 4}, "bonds_to_the_slab_Å": {"C–Al": "2.19", "C–Co": "1.79 to 2.12", "N–Al": "2.09", "N–Co": "2.19"}, "to_the_nearest_other_copy_Å": "3.24", "mean_bader_charge_e": -1.1, "work_function_eV": 5.67, "largest_move_of_a_slab_atom_Å": 0.2, "the_last_copy's_wavenumbers_cm-1": "209 254 362 385 513 1666", "structure_Å": "C 3.11 5.05 1.15; N 2.01 4.67 1.59; C -1.19 4.61 1.15; N -1.19 3.46 1.59; C 6.38 9.68 1.15; N 5.29 9.30 1.59; C 2.08 9.25 1.15; N 2.09 8.09 1.59"}}, {"copies": 5, "per_nm²": 5.5, "each_further_copy_eV": {"rev-vdW-DF2": 2.48, "r²SCAN+rVV10": 2.61, "optB88-vdW": 2.37, "RPBE": 3.34, "range": "0.97 eV, 36% of their mean size (0.24 eV without RPBE)", "signs": "agree"}, "mean_of_all_copies_eV": {"rev-vdW-DF2": 1.75, "r²SCAN+rVV10": 1.83, "optB88-vdW": 1.69, "RPBE": 2.43}, "in_rev-vdW-DF2": {"copies_by_their_bonds": {"C to 1 Al and 2 Co; N to 1 Al and 2 Co": 3, "C to 1 Al and 2 Co; N to 1 Al and 1 Co": 2}, "bonds_to_the_slab_Å": {"C–Al": "1.95 to 2.19", "C–Co": "1.79 to 2.15", "N–Al": "1.90 to 2.14", "N–Co": "2.06 to 2.22"}, "to_the_nearest_other_copy_Å": "3.02 to 3.15", "mean_bader_charge_e": -1.29, "work_function_eV": 5.68, "largest_move_of_a_slab_atom_Å": 0.25, "the_last_copy_is_bonded": "C to 1 Al and 2 Co; N to 1 Al and 2 Co", "the_last_copy's_wavenumbers_cm-1": "261 315 341 365 458 1695", "structure_Å": "C 5.55 6.79 1.30; N 4.50 7.50 1.31; C 2.03 1.84 1.29; N 1.01 2.57 1.30; C -0.42 6.94 1.16; N -0.42 8.09 1.62; C 6.71 1.90 1.17; N 7.80 2.29 1.62; C 2.85 4.96 1.15; N 3.85 4.24 1.23"}}, {"copies": 6, "per_nm²": 6.6, "each_further_copy_eV": {"rev-vdW-DF2": 2.63, "r²SCAN+rVV10": 2.71, "optB88-vdW": 2.63, "RPBE": 3.33, "range": "0.70 eV, 25% of their mean size (0.08 eV without RPBE)", "signs": "agree"}, "mean_of_all_copies_eV": {"rev-vdW-DF2": 1.9, "r²SCAN+rVV10": 1.97, "optB88-vdW": 1.85, "RPBE": 2.58}, "in_rev-vdW-DF2": {"copies_by_their_bonds": {"C to 1 Al and 2 Co; N to 1 Al and 1 Co": 2, "C to 1 Al and 2 Co; N to 1 Al and 2 Co": 2, "C to 2 Al and 2 Co; N to 1 Al and 1 Co": 2}, "bonds_to_the_slab_Å": {"C–Al": "2.00 to 2.20", "C–Co": "1.77 to 2.19", "N–Al": "1.95 to 2.04", "N–Co": "2.04 to 2.29"}, "to_the_nearest_other_copy_Å": "2.79 to 3.05", "mean_bader_charge_e": -1.26, "work_function_eV": 5.9, "moment_of_the_cell_μB": 0.67, "largest_move_of_a_slab_atom_Å": 0.35, "the_last_copy_is_bonded": "C to 2 Al and 2 Co; N to 1 Al and 1 Co", "the_last_copy's_wavenumbers_cm-1": "308 342 405 446 494 1574", "structure_Å": "C 9.77 0.80 1.21; N 8.69 0.55 1.72; C 3.59 4.12 1.32; N 2.54 4.82 1.26; C -1.57 3.83 1.21; N -0.49 4.09 1.72; C 4.61 0.51 1.32; N 5.66 -0.18 1.26; C 0.04 7.07 0.81; N -1.06 6.98 1.39; C 4.87 6.84 0.81; N 5.98 6.92 1.39"}}, {"copies": 7, "per_nm²": 7.7, "mean_of_all_copies_eV": {"rev-vdW-DF2": 2.05, "r²SCAN+rVV10": 2.21, "optB88-vdW": 1.97, "RPBE": 2.71}, "in_rev-vdW-DF2": {"copies_by_their_bonds": {"C to 2 Al and 2 Co; N to 1 Al and 1 Co": 2, "C to 1 Al and 2 Co; N to 1 Al and 2 Co": 2, "C to 1 Al and 1 Co": 1, "C to 1 Al and 2 Co; N to 1 Al and 1 Co": 1, "C to 1 Al and 2 Co; N to 1 Al": 1}, "bonds_to_the_slab_Å": {"C–Al": "1.95 to 2.41", "C–Co": "1.80 to 2.17", "N–Al": "1.89 to 2.08", "N–Co": "2.01 to 2.26"}, "to_the_nearest_other_copy_Å": "2.75 to 2.90", "mean_bader_charge_e": -1.21, "work_function_eV": 5.67, "moment_of_the_cell_μB": 0.54, "largest_move_of_a_slab_atom_Å": 1.64, "the_last_copy_is_bonded": "C to 1 Al and 2 Co; N to 1 Al and 2 Co", "the_last_copy's_wavenumbers_cm-1": "296 347 401 473 493 1591", "structure_Å": "C 2.39 4.78 1.49; N 2.03 5.47 2.38; C 5.29 0.07 1.31; N 6.02 0.77 2.00; C 8.28 4.29 1.32; N 7.92 3.38 2.06; C -0.26 6.87 0.96; N -0.37 7.93 1.56; C 1.30 2.13 0.69; N 2.38 2.03 1.31; C 5.29 6.45 1.29; N 4.26 7.17 1.29; C 9.03 0.20 1.45; N 10.14 -0.37 1.27"}}, {"copies": 8, "per_nm²": 8.8, "mean_of_all_copies_eV": {"rev-vdW-DF2": 2.26, "r²SCAN+rVV10": 2.41, "optB88-vdW": 2.19, "RPBE": 2.9}, "in_rev-vdW-DF2": {"copies_by_their_bonds": {"C to 2 Al and 2 Co; N to 1 Al and 1 Co": 2, "C to 1 Al and 2 Co; N to 1 Al": 2, "C to 1 Al and 1 Co; N to 1 Al": 1, "C to 1 Al and 1 Co": 1, "C to 1 Al and 2 Co; N to 1 Al and 2 Co": 1, "C to 2 Al and 2 Co": 1}, "bonds_to_the_slab_Å": {"C–Al": "1.97 to 2.54", "C–Co": "1.80 to 2.20", "N–Al": "1.93 to 2.32", "N–Co": "2.04 to 2.13"}, "to_the_nearest_other_copy_Å": "2.60 to 2.92", "mean_bader_charge_e": -0.98, "work_function_eV": 7.0, "moment_of_the_cell_μB": 0.49, "largest_move_of_a_slab_atom_Å": 0.32, "the_last_copy_is_bonded": "C to 1 Al and 2 Co; N to 1 Al", "the_last_copy's_wavenumbers_cm-1": "140 228 343 370 507 1829", "structure_Å": "C 5.02 7.02 0.71; N 5.32 5.98 1.35; C 5.01 -0.32 0.88; N 6.10 -0.18 1.45; C -1.52 3.66 1.37; N -0.56 3.61 2.08; C 5.67 2.44 1.52; N 5.37 3.08 2.48; C 2.25 2.04 1.25; N 2.73 1.36 2.11; C -3.68 9.81 1.30; N -2.74 9.00 1.30; C -0.25 7.03 1.27; N -1.00 6.59 2.10; C 2.61 4.61 1.27; N 2.42 5.64 1.88"}}, {"copies": 9, "per_nm²": 9.9, "mean_of_all_copies_eV": {"rev-vdW-DF2": 2.49, "r²SCAN+rVV10": 2.71, "optB88-vdW": 2.37, "RPBE": 3.11}, "in_rev-vdW-DF2": {"copies_by_their_bonds": {"C to 1 Al and 2 Co; N to 1 Al and 2 Co": 2, "C to 1 Al and 1 Co": 2, "C to 1 Al": 1, "C to 1 Al and 2 Co; N to 1 Al and 1 Co": 1, "C to 1 Al and 2 Co; N to 2 Al": 1, "C to 2 Al and 1 Co": 1, "C to 1 Al and 1 Co; N to 1 Al": 1}, "bonds_to_the_slab_Å": {"C–Al": "1.93 to 2.44", "C–Co": "1.78 to 2.15", "N–Al": "1.87 to 2.33", "N–Co": "1.95 to 2.25"}, "to_the_nearest_other_copy_Å": "2.49 to 2.95", "mean_bader_charge_e": -1.0, "work_function_eV": 7.43, "largest_move_of_a_slab_atom_Å": 1.68, "the_last_copy_is_bonded": "C to 1 Al and 1 Co; N to 1 Al", "the_last_copy's_wavenumbers_cm-1": "141 175 314 399 489 1977", "structure_Å": "C 1.38 5.32 2.39; N 0.99 5.08 3.46; C -2.11 4.93 1.02; N -1.16 4.17 1.18; C 6.19 2.33 1.25; N 5.36 1.69 1.88; C -0.42 7.26 1.23; N -0.54 8.36 1.79; C 2.12 8.11 1.54; N 2.64 8.18 2.60; C 6.08 7.50 1.47; N 6.36 7.08 2.53; C 2.47 2.04 1.11; N 1.44 2.76 1.19; C 4.27 5.05 1.38; N 4.46 4.46 2.39; C 9.62 0.92 1.45; N 8.74 1.06 2.24"}}, {"copies": 11, "per_nm²": 12.1, "mean_of_all_copies_eV": {"rev-vdW-DF2": 2.97, "r²SCAN+rVV10": 3.15, "optB88-vdW": 2.86, "RPBE": 3.67}, "in_rev-vdW-DF2": {"copies_by_their_bonds": {"N to 2 Al and 1 Co": 4, "C to 2 Al and 1 Co": 3, "C to 1 Al and 2 Co; N to 1 Al and 2 Co": 2, "C to 2 Al and 2 Co; N to 1 Al and 1 Co": 1, "C to 2 Al and 2 Co": 1}, "bonds_to_the_slab_Å": {"C–Al": "1.91 to 2.54", "C–Co": "1.81 to 2.08", "N–Al": "1.85 to 2.18", "N–Co": "1.91 to 2.15"}, "to_the_nearest_other_copy_Å": "2.37 to 2.91", "mean_bader_charge_e": -0.92, "work_function_eV": 7.89, "moment_of_the_cell_μB": 0.63, "largest_move_of_a_slab_atom_Å": 0.34, "the_last_copy_is_bonded": "N to 2 Al and 1 Co", "the_last_copy's_wavenumbers_cm-1": "175 214 331 374 421 1809", "structure_Å": "C 7.07 3.65 1.48; N 6.82 3.81 2.62; C 0.01 4.95 1.43; N 0.20 4.61 2.55; C 7.06 0.42 2.54; N 6.87 0.51 1.36; C 6.47 9.17 0.59; N 6.29 10.17 1.32; C 1.78 2.35 1.33; N 1.93 2.52 2.50; C -2.12 6.73 2.48; N -1.73 6.55 1.35; C -0.26 8.82 1.37; N -0.73 9.03 2.43; C 2.86 4.92 1.05; N 3.90 4.28 1.08; C 5.38 6.45 1.29; N 4.43 7.24 1.25; C 1.95 7.27 2.58; N 1.71 7.49 1.42; C 4.62 1.91 2.54; N 4.72 1.79 1.34"}}], "denser_layers": "The search stopped once further copies bound over 3.5 eV more weakly than a lone one on PET-MAD. The last rows may lie past any real saturation.", "lower_structures": ["In rev-vdW-DF2, with 7 in the cell, a start in which one of the slab's atoms left its site ended 0.14 eV a cell lower, so that layer is at best metastable.", "In rev-vdW-DF2, with 8 in the cell, a start in which one of the slab's atoms left its site ended 0.40 eV a cell lower, so that layer is at best metastable.", "In rev-vdW-DF2, with 9 in the cell, a start in which one of the slab's atoms left its site ended 1.69 eV a cell lower, so that layer is at best metastable."], "doubts": ["Some of these results are doubtful; see the notes after them."], "notes_on_the_results": {"doubts": ["The layer of 6 has a moment, but r²SCAN+rVV10 would make the whole slab a magnet. So that method ran without spin, and its energy includes rev-vdW-DF2's change with spin, of -0.01 eV.", "The layer of 7 has a moment, but r²SCAN+rVV10 would make the whole slab a magnet. So that method ran without spin, and its energy includes rev-vdW-DF2's change with spin, of -0.01 eV.", "The layer of 8 has a moment, but r²SCAN+rVV10 would make the whole slab a magnet. So that method ran without spin, and its energy includes rev-vdW-DF2's change with spin, of -0.01 eV.", "The layer of 11 has a moment, but r²SCAN+rVV10 would make the whole slab a magnet. So that method ran without spin, and its energy includes rev-vdW-DF2's change with spin, of -0.01 eV.", "With 7, 9 in the cell, atoms of the slab move by up to 1.7 Å, which the listed structures don't show. So those energies include a lifting of atoms or a rebuilding of the face, which wasn't searched for itself. They can lie several eV a cell above the lowest, so no further copy's energy is listed between such a row and the next."]}, "run_times": ["a search for a fragment's layers with the learned potential PET-MAD (86 atoms): 1,986 s on 16 vCPUs (AMD EPYC).", "anneals by molecular dynamics, and relaxations with a learned potential, and not DFT, 10 runs (66 to 86 atoms): 94 to 133 s each on one shared H100.", "relaxations with a learned potential, and not DFT, 10 runs (66 to 86 atoms): 1 to 3 s each on one shared H100.", "rev-vdW-DF2 relaxation of a slab in our DFT code, 43 runs (64 to 86 atoms): 17 to 207 s each on 16 vCPUs (AMD EPYC).", "rev-vdW-DF2 single point on a slab in our DFT code, with a search for lower electronic states, 16 runs (64 to 86 atoms): 11 to 1,937 s each on 16 vCPUs (AMD EPYC, Intel Xeon).", "r²SCAN+rVV10 single point on a slab in our DFT code, with a search for lower electronic states, 11 runs (64 to 86 atoms): 62 to 111 s each on 16 vCPUs (AMD EPYC).", "optB88-vdW single point on a slab in our DFT code, with a search for lower electronic states, 11 runs (64 to 86 atoms): 23 to 885 s each on 16 vCPUs (AMD EPYC).", "RPBE single point on a slab in our DFT code, with a search for lower electronic states, 11 runs (64 to 86 atoms): 15 to 754 s each on 16 vCPUs (AMD EPYC).", "rev-vdW-DF2 force constants of an adsorbate by finite differences in our DFT code, 10 runs (66 to 86 atoms): 99 to 169 s each on 16 vCPUs (AMD EPYC)."]}